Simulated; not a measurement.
{"formula": "Zr6MnTe2", "space_group": "P-62m", "property": "magnetic moments under pressure", "method": {"name": "r²SCAN, from cells of slightly less and more volume with the shape and atoms relaxed, at 0 K", "program": "dft", "known_error": "In our tests of r²SCAN on three strongly magnetic metals, the net moment's fall with pressure was within 12% of the measured one in two of them, but three times too small in YFe₂, and in 29 crystals whose d ln m/d ln V was 1 or more, another meta-GGA found no magnetic order in half, and typically differed by a factor of two in the rest."}, "notes": ["The values leave out spin–orbit coupling.", "The remaining notes are on the crystal's structure and ground state.", "r²SCAN can give a metal moments that are too large, or that the real one lacks, and can choose the wrong order."], "structure": {"cell": {"a": 7.752, "c": 3.738}, "sites": [["Zr", "3f", 0.4085, 0, 0], ["Zr", "3g", 0.7588, 0, 0.5], ["Mn", "1a", 0, 0, 0], ["Te", "2d", "1/3", "2/3", 0.5]], "relaxed_in": "r²SCAN", "starting_structure": "a calculated one from the Materials Project"}, "values": {"log_moment_slope_with_log_volume": 2.08, "hydrostatic_bulk_modulus_GPa": 108}, "ground_state": {"method": "r²SCAN", "program": "dft", "energy_above_hull_meV_per_atom": 0, "magnetic_order": "ferromagnetic"}, "notes_on_the_results": {"notes": ["With 2% less and more volume (steps of 0.02 in ln V), and the shape and atoms relaxed, in the same magnetic order, the pressure changes by +2.25 and −2.06 GPa, which is a bulk modulus of 108 GPa. Each 1% of volume changes a by 0.25% and c by 0.51%.", "The integral of the spin density's size, which is 0.47 μB per atom, changes by −4.28% when squeezed and by +4.05% when stretched, so d ln m/d ln V is 2.08. The net moment changes by −0.081 and +0.087 μB per formula unit."]}, "run_times": {"this_property": ["r²SCAN relaxation in a fixed cell, 7 runs (9 atoms, 637 k-points, spin-polarised): from 17 s (2 steps) to 38 s (3 steps) on 16 vCPUs (AMD EPYC), summing to 3.3 min."]}}